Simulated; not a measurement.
{"formula": "Ti3NiPt2GaAl2", "space_group": "Amm2", "property": "magnetic ground state among collinear orders", "method": {"name": "r²SCAN", "program": "dft", "known_error": "On metals with no moment on V to Ni or in an f shell in our tests, it told rightly whether a magnet has a net moment or is an antiferromagnet in 4 of 7, gave moments to 7 of 18 that have no magnetic order, and made weak magnets' moments several times too large. Its competing phases and elements may have used any of our builds. Put on one zero, their energies agreed within 0.13 meV per atom in nine of ten, but about one magnetic run in fifty ended in another state."}, "notes": ["The moments are spins alone, and a site's is that within a sphere whose radius is about 0.4 of its atom's shortest bond.", "A label such as Ti1 counts that element's sites, in the structure's order.", "The values with spin–orbit coupling rest on a further run, with no atom moved and the spins started along c. All the others leave it out.", "The polarisation is averaged over about 0.1 eV."], "caution": "Some of these results are doubtful; see the notes after them.", "structure": {"cell": {"a": 3.058, "b": 12.315, "c": 7.153}, "sites": [["Ti", "2a", 0, 0, 0], ["Ti", "4d", 0, 0.1883, 0.4234], ["Ni", "2a", 0, 0, 0.6128], ["Pt", "4e", 0.5, 0.1693, 0.1129], ["Ga", "2b", 0.5, 0, 0.3463], ["Al", "4e", 0.5, 0.1312, 0.7496]], "relaxed_in": "r²SCAN", "starting_structure": "a calculated one from the Open Quantum Materials Database"}, "values": {"magnetic_order": "ferrimagnetic", "kind_of_order_is_decided_in_this_method": false, "net_moment_μB_per_formula_unit": 0.43, "magnetisation_T": 0.038, "site_moments_μB": {"Ti1": 0.36, "Ti2": [0.35, -0.39]}, "spin_polarisation_at_fermi_level_percent": 50, "with_spin_orbit": {"sizes_of_spin_moments_μB": {"Ti": 0.38}, "net_spin_moment_μB_per_formula_unit": 0.51}, "without_it_on_the_same_k_points": {"sizes_of_spin_moments_μB": {"Ti": 0.38}, "net_spin_moment_μB_per_formula_unit": 0.52}, "list_of_orders": [{"order": "spins opposed in all of the Ti1–Ti2 pairs at 3.81 Å and none at 3.88 Å", "energy_meV_per_magnetic_atom": -10.3}, {"order": "the ground state's order (spins opposed in half of the Ti1–Ti2 pairs at 3.81 Å and half at 3.88 Å)", "energy_meV_per_magnetic_atom": -9.5}, {"order": "spins opposed in all of the Ti1–Ti2 pairs at 3.81 Å and all at 3.88 Å", "energy_meV_per_magnetic_atom": -9.2}, {"order": "parallel spins", "energy_meV_per_magnetic_atom": 0}]}, "ground_state": {"method": "r²SCAN", "program": "dft", "energy_above_hull_meV_per_atom": 13}, "notes_on_the_results": {"notes": ["By their coarse meshes of k-points, the list's energies can be several meV off.", "The magnetic order is undecided, since the lowest states are too close to rank with confidence. One of them has opposed spins and no net moment, and the values are for another. Spins are parallel out to 3.06 Å, and opposed in half of the Ti1–Ti2 pairs at 3.81 Å and in half at 3.88 Å. DFT often gives a metal weak moments that the real one lacks, so this one's may not be real.", "This is the lowest state found from 15 collinear starts. The list's distances and energies, per Ti, are from rougher runs with fewer k-points, on one structure close to the final one. With the two compared states relaxed and with the full k-points, this state lies 1.5 meV per Ti below the state that parallel spins led to. The order that is lowest in the list ends 0.2 meV per Ti above this one."]}}